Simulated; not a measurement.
{"formula": "Cu2Al2Te3S", "space_group": "C2", "property": "surface energy and band edges", "of": {"face": "(1 1 -1)", "terminations": ["CuAlTeS, with Al at 1.89 Å beneath it as cut", "Cu, with Te at 0.18 Å beneath it as cut"]}, "method": {"name": "r²SCAN+rVV10 on a slab, with HSE06 for the band edges that are marked so", "program": "dft", "known_error": "In our tests on ten faces, ionisation energies were on average 0.4 eV off in HSE06 and 0.8 in r²SCAN, and up to 1.1 and 1.7 too low (MgO), and seven faces' affinities 0.3 and 0.4 eV off on average, and up to 0.9 and 1.2; the surface energy is untested."}, "notes": ["The band edges are the crystal's own, and leave out the face's states in the gap, which either side may hold.", "The cut breaks 4.2 Al–Te (2.60 to 2.64 Å), 2.1 Cu–S (2.29 Å) and 2.1 Cu–Te (2.56 Å) bonds per nm², for the two new faces together.", "The slab's two sides differ, so its energy and stress are their means, and any pair of numbers is in the order of the terminations.", "The slab is bare and stoichiometric. A learned potential (PET-OMat) chose its cut and starting positions, from which r²SCAN+rVV10 relaxed it, with its middle held. A reconstruction may have been missed.", "The values leave out spin–orbit coupling.", "The remaining notes are on the crystal's structure and ground state.", "r²SCAN+rVV10 puts Cu's and Ag's filled d levels too high, so such a compound's gap is typically 0.6 to 1.1 eV too narrow, and can close."], "caution": "Some of these results are doubtful; see the notes after them.", "values": {"mean_surface_energy_J_per_m2": 0.54, "ionisation_energy_eV": [5.05, 5.25], "electron_affinity_eV": [3.63, 3.83], "ionisation_energy_hse06_eV": [5.54, 5.73], "electron_affinity_hse06_eV": [3.48, 3.67], "empty_surface_states_below_conduction_bottom_eV": 0.41, "mean_tensile_surface_stress_averaged_over_directions_N_per_m": 0.3, "outer_atoms_move_out_from_slab_middle_A": [{"Al": -0.78, "Cu": -0.53, "Te": 0.38, "S": -0.17}, {"Cu": -0.92}]}, "structure": {"cell": {"a": 12.879, "b": 5.823, "c": 5.836, "beta": 116.21}, "sites": [["Cu", "4c", 0.1137, 0, 0.8369], ["Al", "4c", 0.1178, 0.4522, 0.387], ["Te", "2a", 0, 0.7277, 0], ["Te", "4c", 0.2496, 0.7212, 0.7611], ["S", "2b", 0, 0.229, 0.5]], "relaxed_in": "r²SCAN+rVV10", "starting_structure": "a calculated one from the Open Quantum Materials Database", "slab": {"atoms": 40, "thickness_A": 20.6, "surface_cell": {"a": 7.07, "b": 7.13, "gamma": 109.0}}}, "ground_state": {"method": "r²SCAN+rVV10", "program": "dft", "energy_above_hull_meV_per_atom": 33, "magnetic_order": "none"}, "notes_on_the_results": {"notes": ["Relaxing moves Cu atoms by up to 1.2 Å, so the values are of a face that has rearranged, and may no longer end as it was cut.", "Another cut of this face gives 0.54 J/m², as the mean of its two sides."]}, "run_times": {"this_property": ["The learned potential PET-OMat, first guess at the structure, which DFT may not use (8 atoms): 11 s on 4 vCPUs (Intel Xeon).", "The learned potential PET-OMat, screening and relaxations of candidate slabs, 3 runs (at most 128 atoms): from 48 s (1 face) to 3.9 min (15 faces) on 16 vCPUs, summing to 5.5 min.", "r²SCAN+rVV10 single point, 15 runs (cell with vacuum): from 18 s (24 atoms, 12 k-points) to 41 s (40 atoms, 9 k-points) on 16 vCPUs (AMD EPYC), summing to 6.7 min.", "r²SCAN+rVV10 single point, 8 runs: from 14 s (8 atoms, 54 k-points) to 42 s (24 atoms, 6 k-points, cell with vacuum) on 4 vCPUs (AMD EPYC), summing to 3.8 min.", "r²SCAN+rVV10 relaxation in a fixed cell, 10 runs (9 k-points, cell with vacuum): from 27 s (24 atoms, 5 steps) to 60 s (40 atoms, 7 steps) on 16 vCPUs (AMD EPYC), summing to 6.2 min.", "r²SCAN+rVV10 single point with band energies, 5 runs (cell with vacuum): from 55 s to 77 s (both of those: 32 atoms, 12 k-points, bands at 29 k-points) on 16 vCPUs (AMD EPYC), summing to 5.5 min.", "r²SCAN+rVV10 single point with band energies, 2 runs (8 atoms, bands at 1 k-point): 8 s (32 k-points) and 14 s (75 k-points) on 4 vCPUs (AMD EPYC).", "HSE06 single point with band energies (8 atoms, 75 k-points, bands at 3 k-points): 43 s on 16 vCPUs (AMD EPYC).", "HSE06 single point, 5 runs (24 atoms, cell with vacuum): from 4.5 min (4 k-points) to 11 min (6 k-points) on 16 vCPUs (AMD EPYC), summing to 34 min.", "Together these used 16 vCPU-hours.", "These runs were for 5 cuts of its faces together."]}}